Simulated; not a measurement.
{"material": "amorphous Sn₆₆Zn₂₇Hf₇ oxide", "nominal_atomic_percent": {"Hf": 2.56, "O": 63.37, "Sn": 24.18, "Zn": 9.89}, "how_its_cells_were_made": "The learned potential PET-MAD-S 1.6 cooled 6 melts of about 101 atoms (starting temperature 3200 to 4000 K) at 71 to 88 K/ps, with its pressure corrected to DFT's, to 45% of their starting temperature, and then to 300 K in a few ps. VASP, in r²SCAN+rVV10 without spin, then relaxed each glass's atoms and volume at 0 K. Springs kept the hot anions from pairing. So fast a quench leaves more disorder than a real glass has, and the composition may really crystallise or unmix.", "cells": 6, "density": {"method": "The volume that VASP's r²SCAN+rVV10 gave after the learned potential's quench.", "known_error": "It was 4% from the measured density (root mean square) in 45 oxide glasses and dense films.", "g_per_cm3": 6.63}, "thermal_conductivity": {"method": "Calculated by the harmonic theory of Allen and Feldman, in r²SCAN+rVV10 without spin, by our plane-wave PAW DFT code. That relaxed each cell's atoms again at its volume, to 0.003 eV/Å, and found its force constants by perturbation theory, at 500 eV and Γ. They were interpolated to 4×4×4 wavevectors, with the long-ranged forces of the Born charges. A mode's diffusivity sums its couplings to the others by the heat flux, and we gave that sum's delta function a Gaussian's standard deviation of 1 to 1.1 meV, which is four spacings of the lower half of the modes. The modes have Bose–Einstein statistics, and the structure is frozen at every temperature. Anharmonicity, the long free paths of sound waves, any electrons' heat and a film's interfaces are left out.", "known_error": "It usually reads low, and it failed its check on films. For about 55 bulk oxide glasses at room temperature, it gave a median 0.8 of the measured value, and 0.65 to 1.1 for eight in ten. About a quarter of those were measured as diffusivities, which we multiplied by our own heat capacities. For 19 oxide and nitride films the median was 0.8 too, but that range was 0.5 to 1.6, and it predicted the changes between one laboratory's films no better than assuming none. In–Zn and In–Ga–Zn oxides read 0.45 to 0.75, and no oxide of Hf or Zr could be checked. Other temperatures are nearly unchecked, and the cold values can be much lower still, as Si₃N₄'s was at 100 K.", "numerical_tests": "In tests on three to fourteen oxide cells each, other k-points, a higher cutoff or HSE06 moved the value at 300 K by under 2%. Twice the atoms moved Al₂O₃'s by 2%, and SiO₂'s by −1 ± 8%. VASP's force constants, with our own sum, agreed within 3% in two cells.", "at_300_k_w_per_m_k": 0.813, "its_standard_error_over_the_cells": 0.01, "by_cell_at_300_k_w_per_m_k": {"1": 0.808, "2": 0.817, "3": 0.848, "4": 0.811, "5": 0.762, "6": 0.833}, "thermal_diffusivity_at_300_k_mm2_per_s": 0.321, "by_temperature_w_per_m_k": {"100 K": 0.437, "150 K": 0.585, "200 K": 0.689, "250 K": 0.762, "300 K": 0.813, "400 K": 0.877, "500 K": 0.911, "600 K": 0.932}}, "minimum_thermal_conductivity": {"method": "Cahill and Pohl's formula, for comparison, with the speeds of sound from Voigt's averages of VASP's r²SCAN+rVV10 elastic constants. For those a learned potential proposed how the ions follow a strain.", "known_error": "For about 75 oxides and nitrides, the value at 300 K was a median 1.0 times the measured one, and 0.7 to 1.6 for eight in ten. Such cells' Young's moduli average about a fifth under the measured ones, so the speeds are probably a tenth low.", "longitudinal_and_transverse_speeds_km_per_s": [5.2, 2.7], "at_300_k_w_per_m_k": 0.97, "at_high_temperature_w_per_m_k": 1.1}, "thermodynamics": {"method": "Our harmonic sums over the same r²SCAN+rVV10 modes of our DFT code, at constant volume.", "known_error": "They weren't checked against measurements. They leave out anharmonicity, expansion, the glass transition and the configurational entropy.", "heat_capacity_j_per_g_k": {"100 K": 0.163, "150 K": 0.242, "200 K": 0.303, "250 K": 0.348, "300 K": 0.382, "400 K": 0.424, "500 K": 0.448, "600 K": 0.462}, "vibrational_entropy_at_300_k_j_per_k_and_mole_of_atoms": 20.4, "zero_point_energy_mev_per_atom": 66.5}, "vibrations": {"method": "Our sums over the same harmonic r²SCAN+rVV10 modes and Allen–Feldman diffusivities of our DFT code, with the cells pooled. A participation ratio is 1 where all atoms share a mode's energy equally.", "known_error": "They weren't checked against measurements. In four cells of various glasses, VASP's wavenumbers agreed within about 5 cm⁻¹ (root mean square). So small a cell describes the lowest band poorly, and overstates a localised mode's participation ratio.", "columns": ["per cent of the modes", "their mean diffusivity in mm²/s", "per cent of the conductivity at 300 K", "their mean participation ratio at Γ", "per cent of the infrared intensity at Γ, by the Born charges of every cell"], "by_wavenumber_per_cm": {"0 to 50": [1.5, 0.925, 5.5, 0.19, 0.2], "50 to 100": [7.9, 0.48, 15.2, 0.26, 1.2], "100 to 150": [10.8, 0.413, 17.7, 0.31, 2.0], "150 to 200": [9.6, 0.388, 14.4, 0.37, 4.0], "200 to 250": [9.2, 0.327, 11.2, 0.4, 5.5], "250 to 300": [8.4, 0.259, 7.7, 0.39, 9.2], "300 to 350": [6.2, 0.214, 4.4, 0.33, 9.2], "350 to 400": [5.6, 0.198, 3.5, 0.25, 9.7], "400 to 450": [5.8, 0.213, 3.6, 0.24, 12.3], "450 to 500": [6.5, 0.249, 4.3, 0.26, 12.8], "500 to 550": [6.1, 0.261, 3.9, 0.27, 10.1], "550 to 600": [5.7, 0.252, 3.2, 0.25, 8.8], "600 to 650": [5.0, 0.251, 2.5, 0.22, 5.5], "650 to 700": [5.0, 0.197, 1.8, 0.18, 4.2], "700 to 750": [3.8, 0.122, 0.8, 0.12, 3.0], "750 to 800": [2.4, 0.057, 0.2, 0.07, 1.5], "800 to 850": [0.4, 0.021, 0.0, 0.02, 0.5], "850 to 900": [0.1, 0.021, 0.0, 0.01, 0.3]}}, "dielectric_response": {"method": "Perturbation theory in r²SCAN+rVV10 by our DFT code, on a shifted 2×2×2 mesh, with the ions' part from the harmonic modes at Γ. One soft mode can dominate that part in a cell, so these are medians over every cell.", "known_error": "These weren't themselves checked against measurements. In 356 oxide cells both constants were a median 2% above those of a method in VASP, whose static constant erred by about 25% against measured oxides. That one was 1.6 to 1.8 times too high for five of nine films with much La or Zr, and only 0.4 to 0.6 of the four highest measured constants, those of Nb₂O₅, SrTa₂O₆, LaLuO₃ and a bismuth borate.", "electronic_dielectric_constant": 4.29, "static_dielectric_constant": 15.3, "mean_born_charges_e": {"Hf": 4.86, "O": -2.11, "Sn": 4.11, "Zn": 2.22}}, "run_times": ["r²SCAN+rVV10 relaxation, perturbation theory with a field and Allen–Feldman sums in our DFT code, 6 runs (101 atoms): 606 to 891 s each on 16 vCPUs (AMD EPYC)."]}